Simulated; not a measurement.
{"formula": "Bi2FeO(SeO3)2Cl3", "space_group": "P2_1/m", "property": "magnetocrystalline anisotropy and orbital moments", "method": {"name": "r²SCAN with spin–orbit coupling, in the projected form, by second variation, without the spins' canting", "program": "dft", "known_error": "On insulators with first-row d³ or high-spin d⁵ ions in our tests, it missed the measured anisotropy by up to 0.35 meV per magnetic atom. On eight of those in the DFT code, second variation missed by up to 0.13 meV, which was half of that crystal's measured value, and gave the wrong sign for one with a tiny anisotropy. r²SCAN has no unique form for spins that can tilt. On 60 random magnets with small cells, in the DFT code but with older PAW data and coarser k-meshes, the spin–orbit part in its multicollinear form, which we trust less, differed from the projected form's by a median of 21%, and had the other sign for 6."}, "notes": ["These values belong to the calculated collinear order, which may well not be the real one, and another order would have others.", "With so heavy an element, second variation can be a third off a self-consistent result.", "The anisotropy is for 0 K, and includes the dipolar energy. We haven't tested the orbital moments against measurements.", "An element's sites are numbered as they come in the structure.", "The remaining notes are on the crystal's structure and ground state.", "In our tests on oxides, the gap in r²SCAN with a U missed measured ones by 0.5 eV on average, and was about as often too wide as too narrow.", "r²SCAN+U+rVV10 can choose the wrong magnetic order, or give one to a crystal that really has none."], "caution": "Some of these results are doubtful; see the notes after them.", "structure": {"cell": {"a": 8.518, "b": 7.123, "c": 8.599, "beta": 107.11}, "sites": [["Bi", "2e", 0.2176, 0.25, 0.7717], ["Bi", "2e", 0.3083, 0.25, 0.2605], ["Fe", "2a", 0, 0, 0], ["Se", "2e", 0.7584, 0.25, 0.6781], ["Se", "2e", 0.8935, 0.25, 0.2889], ["Cl", "2e", 0.48, 0.25, 0.0275], ["Cl", "4f", 0.3824, 0.0142, 0.6182], ["O", "2e", 0.099, 0.25, 0.3759], ["O", "2e", 0.1059, 0.25, 0.0187], ["O", "2e", 0.934, 0.25, 0.6288], ["O", "4f", 0.1294, 0.5616, 0.8436], ["O", "4f", 0.2068, 0.562, 0.185]], "relaxed_in": "r²SCAN+U+rVV10 (U = 2.5 eV on Fe)", "starting_structure": "a measured one from the Crystallography Open Database"}, "values": {"anisotropy_constant_MJ_per_m3": 0.039, "anisotropy_energy_meV_per_magnetic_atom": 0.06, "easy_axis": "b", "hard_axis": "[1 0 −0.70]", "direction_is_clear_of_the_known_error": false, "orbital_moments_μB": {"spins along b": {"Fe": 0.015}, "spins along [0.84 0 1]": {"Fe": 0.015}}}, "ground_state": {"method": "r²SCAN+U+rVV10", "program": "dft", "energy_above_hull_meV_per_atom": 0, "magnetic_order": "antiferromagnetic"}, "notes_on_the_results": {"notes": ["In the calculated order, spins are opposed in all of the Fe–Fe pairs at 3.56 Å. The real crystal's pattern can be another.", "Spin–orbit coupling is added to the collinear state by second variation. In r²SCAN the spin moments within atomic spheres are Fe ±3.87, O4 ±0.07, O5 ±0.07 μB. This calculation leaves out the U, so its moments and gap differ from the ground state's. Without spin–orbit coupling, and on a rough k-mesh, the gap is about 1.6 eV.", "The easiest direction comes out as b. Spins along [0.84 0 1] cost 0.060 meV per magnetic atom more, and along [1 0 −0.70], the hardest, 0.777. The barrier between the first two is K = 0.039 MJ/m³. In our tests on insulators semilocal functionals have missed by as much as this K, so which direction is easiest is in some doubt.", "In meV per magnetic atom, the energy along [0.84 0 1] less that along b is made of +0.130 from spin–orbit coupling in second variation and −0.070 from the dipolar fields between the atoms (without a sample's shape). Half the change in each element's spin–orbit energy is Bi +0.061, Fe +0.119, Se −0.043, Cl +0.005, O −0.013. That splits what two elements cause together equally between them, and would add up to the first part if second order were exact.", "Orbital moments are means over a site's atoms, projected on orthogonalised (Löwdin) atomic orbitals, in second variation, and positive where parallel to the atom's spin.", "The dipolar part is summed over the spin density of the run without spin–orbit coupling. It leaves out each atom's field on itself, taking an atom to be all the points that lie nearest to it. With touching spheres as the atoms, it would be −0.071 meV per magnetic atom, in place of −0.070.", "In its projected form, r²SCAN sees the spin density only along the direction that is being tested, so a tilt of the spins away from that direction has no exchange field. Symmetry lets the spins cant when they lie along some of these directions. The projected form leaves out the energy of that canting, which can exceed the whole anisotropy, and reverse its sign. Second variation in the multicollinear form, which includes canting but can also give an ion a false anisotropy, above all one of spin ½, would make the whole energy along [0.84 0 1] less that along b +0.248 meV per magnetic atom, in place of +0.060.", "The finest k-mesh has 192 points, with a smearing of 0.05 eV. The directions are compared by their free energies at that smearing. The PAW data and the cutoff, of 594 eV, are the defaults of the DFT code."]}, "run_times": {"this_property": ["r²SCAN single point (30 atoms, 24 k-points, spin-polarised): 56 s on 8 vCPUs (Intel Xeon).", "NumPy and SciPy, dipolar sum over the spin density: 34 s on 8 vCPUs (Intel Xeon).", "r²SCAN single point with force-theorem magnetic anisotropy, continued from the converged state, 3 runs (30 atoms, 24 k-points, spin-polarised): from 1.9 min to 7.5 min (192-point k-mesh for the non-self-consistent bands) on 8 vCPUs (Intel Xeon), summing to 15 min.", "Together these used 2.2 vCPU-hours."]}}